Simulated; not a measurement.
{"formula": "CuI", "space_group": "F-43m", "property": "an insulator's onset of absorption, refractive index and limiting solar efficiency", "method": {"name": "an absorption spectrum, starting from the crystal as relaxed in r²SCAN+rVV10", "program": "dft", "settings": {"gap": "G0W0", "wavelength": 589, "thickness": 500}, "run_in": "r²SCAN+rVV10", "by_quantity": ["optical gap: r²SCAN+rVV10 with independent particles and G₀W₀'s gap, where absorption reaches 1 per μm", "band gap: G₀W₀ from r²SCAN", "birefringence: r²SCAN+rVV10 with independent particles and G₀W₀'s gap, at 589 nm; in size", "birefringence: r²SCAN+rVV10 with independent particles and G₀W₀'s gap, at long wavelengths; in size", "electronic permittivity: r²SCAN+rVV10 with independent particles and G₀W₀'s gap", "refractive index: r²SCAN+rVV10 with independent particles and G₀W₀'s gap, at 589 nm", "refractive index: r²SCAN+rVV10 with independent particles and G₀W₀'s gap, at long wavelengths"], "in_general": "Direct transitions are summed as independent particles, usually on r²SCAN's bands, and all are moved by one shift, to the chosen method's least direct gap. Excitons, local fields, phonons and spin–orbit coupling are left out. G₀W₀'s gap includes the DFT code's correction for its incomplete basis. Abbe numbers are typically a quarter too high, and absorption near the edge is often only half the measured. The DFT code gives the shifted dielectric function and the gap's transitions, from few k-points, since it interpolates by k·p theory. Our own scripts work out the absorption, indices, Kane energy and a film's limiting efficiency under NREL's ASTM G173 spectrum.", "caveats": ["A shift to G₀W₀'s gap, with no excitons to draw the absorption back down, tends to make the index and its dispersion too low, most where the gap is wide."]}, "notes": ["A shift to G₀W₀'s gap, with no excitons to draw the absorption back down, tends to make the index and its dispersion too low, most where the gap is wide. Our tests of the index and the Abbe number were with HSE06's gap."], "caution": "Some of these results are doubtful; see the notes after them.", "values": {"photon_energy_at_which_absorption_reaches_1_per_μm_in_eV": 2.99, "height_of_the_onset_of_absorption_above_the_band_gap_in_eV": 0.02, "Kane_energy_of_the_transition_across_the_least_direct_gap_in_eV": 5.02, "spread_of_the_onset_of_absorption_between_polarisations_in_eV": 0, "absorption_coefficient_at_589_nm_in_per_μm": 0, "limiting_solar_efficiency_of_a_film_500_nm_thick_in_%": 4.5, "refractive_index_at_589_nm": 2.37, "refractive_index_at_589_nm_if_that_lies_below_the_direct_gap": 2.37, "long-wave_refractive_index_by_independent_particles": 2.27, "electronic_permittivity_by_independent_particles": 5.17, "birefringence_at_589_nm": 0, "birefringence_at_589_nm_if_that_lies_below_the_direct_gap": 0, "long-wave_birefringence_by_independent_particles": 0, "Abbe_number": 15.9, "band_gap_by_G₀W₀_to_which_the_spectrum_is_moved_in_eV": 2.97}, "structure": {"cell": {"a": 5.981}, "sites": [["Cu", "4a", 0, 0, 0], ["I", "4c", 0.25, 0.25, 0.25]], "relaxed_in": "r²SCAN+rVV10", "starting_structure": "a measured one from the Crystallography Open Database"}, "notes_on_the_results": {"notes": ["Optical spectrum by independent particles, in the DFT code with r²SCAN+rVV10, without excitons, local fields, phonons or spin–orbit coupling. Every transition is moved up by 1.30 eV, which makes the least direct gap the same as in G₀W₀ from r²SCAN, 2.97 eV. That is also its band gap.", "The transition across r²SCAN+rVV10's least direct gap, at Γ, is allowed: its Kane energy 2|p|²/m is 5.02 eV, as a mean over polarisations. That is summed over the 3 transitions within about 0.03 eV of the lowest.", "Averaged over polarisations, absorption reaches 1 per μm (10⁴ cm⁻¹) at 2.99 eV, which is 0.02 eV above the band gap of 2.97 eV, and 10 per μm at 4.24 eV. At 589 nm (2.10 eV) there is none.", "Up to 10 eV, the mean ε₂ has peaks of 3.9 at 4.7 eV, 11 at 6.0 eV, 7.2 at 7.6 eV and 11 at 8.9 eV.", "With the ions held, the mean permittivity is 5.17 in the static limit, for a long-wave index of 2.27. At 589 nm the refractive index is 2.37. The index rises by 0.0865 from 656 to 486 nm, for an Abbe number of 15.9.", "Sunlight (AM1.5G) offers 2.0 mA/cm² above the band gap of 2.97 eV, of which a film 500 nm thick on a mirror, with no reflection at its front, absorbs 1.8. With only the radiative loss of a perfect absorber with that gap, the film's efficiency would be 4.5%.", "The compact d levels of Cu converge very slowly with the basis in GW, so where they form a band edge, the gap rests on the DFT code's correction for that basis, and may be off by a few tenths of an eV."], "on_the_method": {"caveats": ["The compact d levels of Cu converge very slowly with the basis in GW, so where they form a band edge, the gap rests on the DFT code's correction for that basis, and may be off by a few tenths of an eV."]}}, "run_times": {"this_calculation": ["G₀W₀@r²SCAN quasiparticle energies with their ground state, 2 runs (2 atoms, 139 bands, 100 eV screening cutoff): 7 s (4×4×4 k-mesh) and 20 s (5×5×5 k-mesh) on 4 vCPUs (Intel Xeon).", "G₀W₀@r²SCAN quasiparticle energies without the basis correction, with their ground state (2 atoms, 5×5×5 k-mesh, 139 bands, 100 eV screening cutoff): 31 s on 4 vCPUs (Intel Xeon).", "G₀W₀@r²SCAN quasiparticle energies with the basis correction, with their ground state (2 atoms, 5×5×5 k-mesh, 100 bands, 101 eV screening cutoff): 25 s on 4 vCPUs (Intel Xeon).", "r²SCAN+rVV10 single point with band energies (2 atoms, 6×6×6 k-mesh, bands at 9 k-points): 2 s on 4 vCPUs (Intel Xeon).", "r²SCAN+rVV10 single point with independent-particle optics (2 atoms, 7×7×7 k-mesh, 11 empty bands, k·p interpolation between the k-points): 35 s on 4 vCPUs (Intel Xeon).", "r²SCAN+rVV10 single point with independent-particle optics (2 atoms, 7×7×7 k-mesh, 1 k-point for the optics, 5 empty bands): 16 s on 4 vCPUs (Intel Xeon).", "Together these used 9.1 vCPU-minutes."]}}